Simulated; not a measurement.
{"formula": "AgInGeTe4", "space_group": "I-4", "property": "point defect", "of": {"defect": "In on Ag's site"}, "method": {"name": "HSE06 supercell at one k-point, with the atoms held where r²SCAN+rVV10 left them after a search in PBEsol, and corrected for its size", "program": "VASP 6.6.1, with our DFT code for the band gap and the permittivities, and pydefect 0.10.1 for the correction"}, "notes": ["Charges from +2 to 0 were calculated, in a supercell of 56 atoms whose images lie 12.3 Å apart. There, at one mean-value k-point, away from Γ, VASP relaxed eleven defect structures with PBEsol, and then, with r²SCAN+rVV10, the best at each charge that the defect held. A relaxation stops, often at its first step in the second functional, once it is predicted to gain under 4 meV more in the first or 8 meV in the second, and that gain is counted. One that runs out of steps may have up to 50 meV left. The size correction (after Kumagai and Oba) uses a static permittivity of 13.3 to 14.3 by axis.", "Only the nearest neighbours are listed, so longer bonds may be left out.", "The remaining notes are on the crystal's structure and ground state.", "r²SCAN+rVV10 puts Cu's and Ag's filled d levels too high, so such a compound's gap is typically 0.6 to 1.1 eV too narrow, and can close.", "With spin–orbit coupling a gap in r²SCAN+rVV10 is usually too narrow, so it needn't be nearer the real one than the gap without."], "caution": "Some of these results are doubtful; see the notes after them.", "structure": {"cell": {"a": 6.145, "c": 11.901}, "sites": [["Ag", "2a", 0, 0, 0], ["In", "2c", 0, 0.5, 0.25], ["Ge", "2b", 0, 0, 0.5], ["Te", "8g", 0.2054, 0.2677, 0.6329]], "relaxed_in": "r²SCAN+rVV10", "starting_structure": "a guess, made by putting other elements into another crystal's structure, and relaxing or resizing it with learned potentials"}, "values": {"host_band_gap_eV": 1.35, "stable_charges": [2, 0], "further_charges_may_be_stable": true, "transition_levels": [{"charges": "+2/0", "above_valence_band_eV": 0.97, "below_conduction_band_eV": 0.37}]}, "ground_state": {"method": "r²SCAN+rVV10", "program": "our DFT code", "energy_above_hull_meV_per_atom": 0, "magnetic_order": "none"}, "notes_on_the_results": {"notes": ["VASP then ran HSE06 on three of the defect's structures and on the perfect cell, with the atoms held. Those are the states that were stable in r²SCAN or might become so, and the hybrid hasn't tested any other charge. The valence-band top is the perfect cell's highest level, moved by r²SCAN's step from its k-point to the true top, and the gap of 1.3 eV is HSE06's by our DFT code. These values leave out spin–orbit coupling, which narrows the ground state's gap by 0.24 eV.", "As the Fermi level rises through the gap, the defect's charge goes from +2 to 0. (+2/0) lies 0.97 eV above the valence-band top and 0.37 eV below the conduction-band bottom. It takes more than one electron at once, but there the charge +1 lies 0.06 eV higher, so near that a negative U isn't shown. No negative state was found to be stable in the gap.", "Counting from the valence-band top, the study from r²SCAN+rVV10's energies, in the same gap, has (+2/0) at 0.89 eV. Not all of that study's levels are settled.", "At a charge of +2, it has 4 Te at 2.83 Å, where Ag had 4 Te at 2.80 Å. At a charge of 0, it has 4 Te at 2.99 to 3.08 Å, where Ag had 4 Te at 2.80 Å, and lies 0.5 Å off the site.", "No run was made at a negative charge, since the search stops where PBEsol shows no level of the defect's own for more electrons, so such a state isn't ruled out."], "on_the_method": {"known_error": "This sort of defect wasn't checked systematically, but donors' levels deeper than 0.1 eV were 0.3 eV from measured ones on average, and anion vacancies' 0.5 eV."}}, "run_times": {"this_property": ["Our DFT code, r²SCAN single point, 2 runs (7 atoms): 10 s (4×4×4 k-mesh) and 28 s (200 k-points) on 4 vCPUs (AMD EPYC).", "Our DFT code, r²SCAN single point with band energies, 2 runs (7 atoms, 5×5×5 k-mesh): 14 s (bands at 6 k-points) and 27 s (bands at 87 k-points) on 4 vCPUs (AMD EPYC).", "Our DFT code, HSE06 single point with band energies (7 atoms, 75 k-points, bands at 2 k-points): 72 s on 16 vCPUs (AMD EPYC).", "Our DFT code, HSE06 single point (7 atoms, 75 k-points): 80 s on 16 vCPUs (AMD EPYC).", "Our DFT code, r²SCAN single point with band energies (7 atoms, 75 k-points, bands at 4 k-points): 8 s on 4 vCPUs (AMD EPYC).", "Our DFT code, r²SCAN DFPT Γ-point phonons, permittivity and Born charges with their ground state (7 atoms, 5×5×5 k-mesh, 7×7×7 k-mesh for the density and further k-points of its own for the field's response): 2.8 min on 16 vCPUs (AMD EPYC).", "pydefect, finite-size charge corrections, 10 runs: 2 s each on 4 vCPUs, summing to 20 s.", "Its runs, timed or not, include those on the perfect crystal, and the semilocal search for the defect's structures."]}}